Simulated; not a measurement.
{"formula": "Rb2C2O4", "space_group": "Pbam", "property": "lattice thermal conductivity", "of": {"temperature_K": 300}, "method": {"name": "the phonons' Boltzmann equation with three-phonon, four-phonon and isotope scattering, and wave-like tunnelling between branches, on forces from r²SCAN", "program": "The DFT code, phono3py 4.13 and FourPhonon 1.3, with our own scripts for the force constants", "known_error": "In our tests near 300 K, some in PBEsol, crystals that were too anharmonic for this method or had imaginary modes came out at 0.3 to 4 times the measured value."}, "notes": ["The crystal is taken as perfectly ordered, and any mixing of its elements on one kind of site, as in a solid solution, would usually lower the conductivity, and greatly if their masses differ widely.", "An element's sites are numbered in the order in which the structure lists them.", "Wavevectors q are in the reciprocal axes of the conventional cell.", "The remaining notes are on the crystal's structure and ground state.", "The gap in r²SCAN is typically 20 to 30% too narrow, by our tests."], "caution": "Some of these results are doubtful; see the notes after them.", "structure": {"cell": {"a": 6.307, "b": 11.304, "c": 3.601}, "sites": [["Rb", "4g", 0.0957, 0.1514, 0], ["C", "4h", 0.0682, 0.4411, 0.5], ["O", "4h", 0.0325, 0.6549, 0.5], ["O", "4h", 0.2338, 0.9524, 0.5]], "relaxed_in": "r²SCAN", "starting_structure": "a calculated one from the Materials Project"}, "values": {"conductivity_W_per_m_K": null}, "ground_state": {"method": "r²SCAN", "program": "dft", "energy_above_hull_meV_per_atom": 29, "magnetic_order": "none"}, "notes_on_the_results": {"notes": ["The conductivity isn't settled, since the calculation gives its phonons a mean width of 20.8% of their frequencies, counting none as over 100%, which is too wide for the method, whose limit is 8%. That width may be the method's error, since the crystal has stiff bonds, with phonons up to 1706 cm⁻¹, and where such bonds swing, as in a molecular ion, this method can overstate four-phonon scattering. Without four-phonon scattering, whose calculated rates are unsure once they are so high, the mean width would be 4.9%. The fitted force constants give no imaginary phonon.", "The solution itself came to 0.62 W/(m K), as a mean over directions. That and the figures below may be far off, and count as no values. In our tests, crystals that were too anharmonic mostly came out at 0.4 to 0.9 times their measured conductivities, but CuI at 4 times. The force constants were fitted to the forces in 86 randomly displaced supercells, with Born charges found by perturbation theory with r²SCAN.", "By direction, the solution came to 0.68 W/(m K) along a, 0.59 along b and 0.59 along c.", "The heat capacity is 1.77 MJ/(m³ K). In displacements as large as classical thermal motion's, the cubic forces are 15% of the harmonic ones. The strongest bonds set that figure, which says little of a loosely held atom. Over all the modes, most of which carry little heat, the phonons' widths are on average 20.8% of their frequencies, and would be 4.9% without four-phonon scattering. Four-phonon collisions make 54% of the scattering of those that carry the heat.", "Half of the heat is carried by phonons below 45 cm⁻¹, and nine tenths below 109, in a spectrum that reaches 1706 and whose widest gap runs from 866 to 1312. Half is carried by free paths of over 3.2 nm, in modes that hold 1.3% of the heat capacity. Half is carried by phonons that are faster than 2.1 km/s, and half by those that live longer than 1.6 ps. These medians follow whichever modes still carry the heat, so more scattering can raise them.", "By frequency, in steps of 20 cm⁻¹ from zero, the shares of the heat are 10, 34, 22, 14, 8, 4, 3 and 2%, with 3% above 160. By branch, counted from the lowest at each wavevector, the first 6 carry 12, 27, 15, 11, 5 and 3%, and the other 42 together 29%.", "These are the 8 modes with the largest shares of the heat on this mesh of 455 wavevectors, each with its number of equivalent wavevectors, its frequency, speed and lifetime, and their joint share: branch 2 at q = (1/7, 0, 0), ×2, 19 cm⁻¹, 2.5 km/s, 19 ps, 4.7%; branch 3 at q = (0, 0, 1/13), ×2, 26 cm⁻¹, 3.6 km/s, 7.0 ps, 3.6%; branch 2 at q = (1/7, 0, 1/13), ×4, 25 cm⁻¹, 2.5 km/s, 8.2 ps, 3.3%; branch 2 at q = (1/7, 1/5, 1/13), ×8, 27 cm⁻¹, 2.7 km/s, 3.8 ps, 3.1%; branch 4 at q = (1/7, 1/5, 0), ×4, 42 cm⁻¹, 4.1 km/s, 2.7 ps, 3.0%; branch 2 at q = (0, 1/5, 0), ×2, 15 cm⁻¹, 2.4 km/s, 14 ps, 2.4%; branch 2 at q = (0, 1/5, 1/13), ×4, 21 cm⁻¹, 2.3 km/s, 6.0 ps, 2.0%; branch 4 at q = (1/7, 1/5, 1/13), ×8, 45 cm⁻¹, 3.3 km/s, 1.6 ps, 2.0%. The modes nearest Γ also stand for the longer waves that the mesh misses, so their shares, and those of the lowest frequencies, depend on the mesh. The four-phonon rates are sampled at random, so the lifetime and share of a mode that is scattered mostly that way can be far off.", "It would be 117% higher without four-phonon scattering, the same with one isotope of each element, and the same by relaxation times, which treat every collision as resisting the flow. The rise without four-phonon scattering is more than those collisions' share suggests, partly since it rests on modes with little other scattering, which are sampled coarsely. Tunnelling between modes gives 42% of it, or 0.26 W/(m K), which is left out of the shares of the heat above. Our own correction for the longest sound waves, which phono3py's mesh samples poorly, gives 8% of the conductivity. In grains of 100 nm, whose walls scatter every phonon, it is 0.59 W/(m K), or 95% as much. That includes 0.26 W/(m K) of tunnelling, which was calculated again with the walls' scattering added to the modes' widths. Of the heat in those grains, tunnelling aside, half is carried below 47 cm⁻¹ and nine tenths below 115, and the lowest three branches carry 50%. With tunnelling, the conductivity within such a grain is 0.64 W/(m K) along a, 0.56 along b and 0.57 along c. Tunnelling isn't calculated again for the mean values without four-phonon scattering and with one isotope of each element, but is held at 0.26 W/(m K).", "By the fitted force constants, the lowest optical mode at Γ is 39 cm⁻¹, moving the atoms mostly along c, with 80% of its kinetic energy on Rb and 19% on O (19% on O1); and the lowest mode of the waves that double the cell, at q = (0, 1/2, 0), is 20 cm⁻¹, moving the atoms mostly along c, with 68% of its kinetic energy on Rb and 25% on O (13% on O2 and 12% on O1). Under 40 cm⁻¹ the fit can be off by tens of cm⁻¹, and can hide a weak instability. A mode can be low because its atoms are heavy, so these shares needn't show which atom is held most loosely.", "At 300 K its phonons are strongly damped. Heat then also shifts their frequencies, which is left out, and can change the value by a third or more. The widths and the four-phonon share may be too high, and the conductivity too low, since the crystal has stiff bonds, with phonons up to 1706 cm⁻¹, and where such bonds swing, as in a molecular ion, this method can overstate four-phonon scattering.", "A separate calculation of its harmonic spectrum, by frozen waves, found no imaginary mode at its own wavevectors."]}, "run_times": {"this_property": ["Drawing of randomly displaced supercells: 2 s on 4 vCPUs (AMD EPYC).", "r²SCAN single point, 90 runs: from 7 s (64 atoms, 2 k-points) to 98 s (80 atoms, 4 k-points) on 4 vCPUs, summing to 32 min.", "r²SCAN DFPT permittivity and Born charges with their ground state (16 atoms, 36 k-points, further k-points of its own for the field's response): 26 s on 4 vCPUs (Intel Xeon 6975P-C).", "phono3py and FourPhonon, phonon Boltzmann transport with three-phonon scattering and randomly sampled four-phonon processes, after a fit of force constants to given forces (16 atoms, 455 three-phonon q-points): 4.2 min on 16 vCPUs (AMD EPYC).", "Together these used 3.3 vCPU-hours."]}}